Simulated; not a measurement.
{"formula": "Mg4NiRh3", "space_group": "R-3m", "property": "optical response and colour of a metal", "method": {"name": "r²SCAN", "program": "dft", "known_error": "In our tests on 21 metals, its reflectance near 633 nm missed the measured one by 4 percentage points in the median, but by 19 to 28 in copper, TiN and AuAl₂, and in an earlier test by 38 in VN."}, "notes": ["The spectrum is that of independent particles, without local fields or spin–orbit coupling. The free electrons' damping isn't calculated, but taken as 0.1 eV. The transitions between bands are smeared by 0.1 eV, and their lifetimes, which would smooth peaks and dips, are left out.", "A reflectance is a flat surface's at normal incidence, and the colour is that of its mirror reflection in daylight. They and ε are means over polarisations. The film is free-standing and has that mean ε, and the sunlight is AM1.5G. The sphere is far smaller than the wavelength, and a value for a range is a mean over photon energy.", "The lowest plasmon is taken as the first energy at which ε₁ rises through zero with an ε₂ under 2, or under 5 if that zero is sharp. The strongest peak of energy loss can lie far higher. Over 8 eV ε₁ often grazes zero, so the plasmon can be many eV wide, and another zero could have counted. Its energy hasn't been tested against measurement."], "values": {"unscreened_plasma_energy_of_free_electrons_eV": 6.06, "polarisation_of_plasmon_and_onset": "none, as they are those of the mean ε", "lowest_plasmon_eV": 15.61, "interband_onset_eV": null, "reflectance_percent": {"450 nm": 56, "550 nm": 60, "633 nm": 61, "650 nm": 62}, "permittivity_at_633_nm": {"ε1": -7.6, "ε2": 16}, "interband_ε2": {"0.5 eV": 30, "0.75 eV": 20, "1 eV": 13, "1.25 eV": 13, "1.5 eV": 19, "2 eV": 15, "3 eV": 8.2, "5 eV": 5.9}, "plasmonic_quality_−ε1/ε2_at_633_nm": 0.48, "colour_CIELAB": {"L*": 82, "a*": -1, "b*": 3, "C*": 3}, "sunlight_absorbed_by_an_opaque_piece_percent": 34, "daylight_through_a_10_nm_film_percent": 29, "width_of_hyperbolic_range_eV": 0.0, "absorption_of_a_small_sphere_in_water_um2_per_um3": {"400 to 700 nm": 23, "700 to 1350 nm": 6.3}, "mean_interband_ε2_from_800_to_2500_nm": 17}, "structure": {"cell": {"a": 4.342, "c": 21.281}, "sites": [["Mg", "6c", 0, 0, 0.1251], ["Mg", "6c", 0, 0, 0.3751], ["Ni", "3a", 0, 0, 0], ["Rh", "3b", 0, 0, 0.5], ["Rh", "6c", 0, 0, 0.2522]], "relaxed_in": "r²SCAN", "starting_structure": "a calculated one from the Alexandria database"}, "ground_state": {"method": "r²SCAN", "program": "dft", "energy_above_hull_meV_per_atom": 9, "magnetic_order": "none"}, "notes_on_the_results": {"notes": ["The free electrons' plasma energy is 6.06 eV (6.1 across c and 6.0 along c). The mean ε₁ first rises through zero at 4.14 eV, but with an ε₂ of 5.6 that is too damped to count as a plasmon. The lowest zero that is sharp, or has little loss, is the plasmon at 15.61 eV.", "Up to 8 eV, the mean ε₂ of the transitions between bands has local peaks of 19 at 1.6 eV and 8.3 at 4.6 eV. It is already over 1 at 0.3 eV, the lowest energy that is looked at, so no onset is given. A clear window, in which it stays under 1 just above the plasmon, is looked for only where the plasmon lies under 5 eV.", "Between 0.5 and 5 eV, a small sphere of it in water absorbs with its most prominent peak at 3.96 eV, where its cross-section for each volume is 63 μm² per μm³ and ε is −1.3 + 5.7i. By 5 eV that cross-section has risen further, to 91. The sphere's plasmon needs ε₁ near −3.5 and a small ε₂."]}, "run_times": {"this_property": ["r²SCAN single point with independent-particle optics (8 atoms, 500 k-points, 57 empty bands): 25 min on 4 vCPUs (AMD EPYC)."]}}